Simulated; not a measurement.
{"formula": "Zn2V2O7", "space_group": "C2/c", "property": "point defect", "of": {"defect": "Mo on V's site"}, "method": {"name": "HSE06 supercell at one k-point, with the atoms held where r²SCAN left them after a search in PBEsol, and corrected for its size", "program": "VASP 6.6.1, with our DFT code for the band gap and the permittivities, and pydefect 0.10.1 for the correction", "known_error": "Twenty donors' levels were 0.13 eV from measured ones on average, but the eight deeper than 0.1 eV were 0.3 off and the worst 1.2."}, "notes": ["Charges from +1 to −1 were calculated, in a supercell of 88 atoms whose images lie 10.1 Å apart. There, at one mean-value k-point, away from Γ, VASP relaxed seven defect structures with PBEsol, and then, with r²SCAN, the best at each charge that the defect held. A relaxation stops, often at its first step in the second functional, once it is predicted to gain under 4 meV more in the first or 8 meV in the second, and that gain is counted. One that runs out of steps may have up to 50 meV left. The size correction (after Kumagai and Oba) uses a static permittivity of 8.7 to 10.6 by axis.", "Only the nearest neighbours are listed, so longer bonds may be left out.", "In such a compound of V, HSE06's gap may be too wide as well as too narrow, and the levels' depths err with it.", "The remaining notes are on the crystal's structure and ground state.", "In our tests on thirteen oxides of pentavalent V, the gap in r²SCAN was from 13% narrower than the measured one to 30% wider, and more often wider."], "caution": "Some of these results are doubtful; see the notes after them.", "values": {"host_band_gap_eV": 4.04, "stable_charges": [1, 0], "further_charges_may_be_stable": true, "transition_levels": [{"charges": "+1/0", "above_valence_band_eV": 3.11, "below_conduction_band_eV": 0.92}]}, "structure": {"cell": {"a": 7.47, "b": 8.262, "c": 10.1, "beta": 111.62}, "sites": [["Zn", "8f", 0.1773, 0.0744, 0.4791], ["V", "8f", 0.2436, 0.255, 0.7936], ["O", "4e", 0, 0.6879, 0.25], ["O", "8f", 0.1108, 0.096, 0.105], ["O", "8f", 0.2156, 0.2703, 0.3618], ["O", "8f", 0.2169, 0.4163, 0.1143]], "relaxed_in": "r²SCAN", "starting_structure": "a calculated one from the Materials Project"}, "ground_state": {"method": "r²SCAN", "program": "our DFT code", "energy_above_hull_meV_per_atom": 0, "magnetic_order": "none"}, "notes_on_the_results": {"notes": ["VASP then ran HSE06 on two of the defect's structures and on the perfect cell, with the atoms held. Those are the states that were stable in r²SCAN or might become so, and the hybrid hasn't tested any other charge. The valence-band top is the perfect cell's highest level, moved by r²SCAN's step from its k-point to the true top, and the gap of 4.0 eV is HSE06's by our DFT code.", "As the Fermi level rises through the gap, the defect's charge goes from +1 to 0. (+1/0) lies 3.11 eV above the valence-band top and 0.92 eV below the conduction-band bottom. No negative state was found to be stable in the gap (but no starting structure put a second electron into the first one's distortion).", "Counting from the valence-band top, the study from r²SCAN's energies, in the same gap, has (+1/0) at 3.13 eV. That study's energy at a charge of 0 isn't plain r²SCAN's, whose self-interaction tends to spread a carrier. The trapped electron's energy is taken from its orbital, as calculated in the same structure without that carrier.", "At a charge of +1, it has 4 O at 1.73 to 1.81 Å, where V had 4 O at 1.66 to 1.77 Å. At a charge of 0, with one unpaired electron and 76% of the atoms' spin on one V, it has 4 O at 1.75 to 1.79 Å, where V had 4 O at 1.66 to 1.77 Å.", "At a charge of 0, HSE06 leaves a force of 1.6 eV/Å, net of any in the perfect cell, on an atom, so that state might gain up to some tenths of an eV by relaxing. With self-interaction taken out, the study in r²SCAN traps an electron 0.91 eV from the conduction-band bottom, at a charge of 0. Methods can differ by half an eV or more on such a carrier, even on one structure.", "Where Mo has a partly filled d or f shell, its levels are less sure, since its structures and spins are r²SCAN's, and a hybrid too can misplace such a shell. At a charge of −1 the extra electrons spread widely from each of the search's usual starting structures that settled in PBEsol, whose conduction band lies too low. So three distorted starting structures were relaxed again at a k-point where that band lies 0.11 eV higher. None gave a settled structure with those electrons localised in the gap. A DX centre isn't ruled out."]}, "run_times": {"this_property": ["Our DFT code, r²SCAN single point (22 atoms, 30 k-points): 11 s on 4 vCPUs (AMD EPYC).", "Our DFT code, HSE06 single point with band energies (22 atoms, 30 k-points, bands at 2 k-points): 1.9 min on 16 vCPUs (AMD EPYC).", "Our DFT code, r²SCAN single point with band energies (22 atoms, 75 k-points, bands at 4 k-points): 13 s on 4 vCPUs (AMD EPYC).", "Our DFT code, r²SCAN DFPT Γ-point phonons, permittivity and Born charges with their ground state (22 atoms, 48 k-points, further k-points of its own for the field's response): 45 s on 16 vCPUs (AMD EPYC).", "pydefect, finite-size charge corrections, 15 runs: 2 to 4 s each on 4 vCPUs, summing to 42 s.", "Its runs, timed or not, include those on the perfect crystal, and the semilocal search for the defect's structures."]}}